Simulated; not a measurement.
{"formula": "Ga0.208Al1.792O3", "space_group": "R-3c", "property": "random alloy", "of": {"alloy": "(Ga1-xAlx)2O3", "x": 0.896}, "method": {"name": "r²SCAN on a special quasirandom cell of 120 atoms, at 0 K and without the entropy of mixing; the gap is HSE06's without spin–orbit coupling, self-consistent on one k-point, plus what a dense mesh adds in the end members, and with degenerate band edges averaged", "program": "The DFT code, and icet 4.0 for the arrangement", "known_error": "In our tests on 19 crystals other than halides to which it gave over 6 eV, HSE06 missed the measured gap, mostly an edge of absorption, by 0.65 eV on average, and was usually too narrow; in 15 alloys, mostly of tetrahedral semiconductors, its bowing was 0.2 eV off on average."}, "notes": ["In our tests two codes' mixing energies differed by up to 1.3 meV per atom, which here would be 0.03 eV in the interaction parameter.", "The distances are means over each shared site's 6 nearest atoms.", "The formation energy is relative to fcc Al, α-Ga and O₂ molecules.", "Our list of phases has no other structure of this formula, so none was compared.", "Coordinates of k are in the reciprocal axes of the conventional cell."], "caution": "Some of these results are doubtful; see the notes after them.", "structure": {"cell": {"a": 4.783, "c": 13.044}, "sites": [[{"Ga": 0.104, "Al": 0.896}, "12c", 0, 0, 0.1477], ["O", "18e", 0.3061, 0, 0.25]], "relaxed_in": "r²SCAN", "starting_structure": "one between the relaxed Ga2O3 and Al2O3, both begun in the structure of Ga2O3, which is a measured one from the Crystallography Open Database"}, "values": {"band_gap_eV": 7.46, "band_gap_with_spin_orbit_eV": 7.46, "gap_type": null, "valence_top_at": "near k = (0.17, 0.17, 0)", "conduction_bottom_at": "Γ", "least_direct_gap_eV": 7.47, "bowing_at_this_x_eV": 3.88, "end_members_gaps_in_this_structure_eV": {"Ga2O3": 4.63, "Al2O3": 8.1}, "mixing_energy_meV_per_atom": 4.8, "interaction_parameter_eV_per_shared_site": 0.128, "formation_energy_eV_per_atom": -3.174, "density_g_per_cm3": 4.27, "volume_Å3_per_atom": 8.62, "volume_above_vegards_law_percent": 0.1, "mean_nearest_neighbour_distances_Å": {"Ga–O": 1.97, "Al–O": 1.92}}, "ground_state": {"method": "r²SCAN", "program": "dft", "energy_above_hull_meV_per_atom": 7}, "notes_on_the_results": {"notes": ["The direct and indirect gaps are too close to tell which is the smaller.", "The bowing is of the gap from near k = (0.17, 0.17, 0) to Γ, which is 4.63 eV in Ga2O3 and 8.20 in Al2O3.", "The structure is the supercell's average, in Ga2O3's symmetry, and the atoms lie up to 0.08 Å from its sites. A learned potential took the relaxation's first steps, and DFT finished it."]}, "run_times": {"this_property": ["r²SCAN single point, 6 runs (10 atoms): from 5 s (100 k-points, spin-polarised) to 9 s (98 k-points, spin-polarised) on 4 vCPUs, summing to 39 s.", "r²SCAN relaxation, 2 runs (10 atoms): 10 s (100 k-points, 5 steps) and 22 s (98 k-points, 4 steps) on 4 vCPUs (Intel Xeon).", "r²SCAN relaxation (120 atoms, 2×2×2 k-mesh, 4 steps): 2.5 min on 16 vCPUs (AMD EPYC).", "r²SCAN single point with band energies, 6 runs (10 atoms): from 2 s (12 k-points, bands at 3 k-points) to 9 s (98 k-points, bands at 91 k-points) on 4 vCPUs, summing to 27 s.", "r²SCAN single point with band energies (120 atoms, 1 k-point, bands at 4 k-points): 58 s on 16 vCPUs (Intel Xeon).", "The learned potential PET-MAD, first guess at the structure, which DFT may not use (10 atoms): 11 s on 4 vCPUs (Intel Xeon).", "The learned potential PET-MAD, relaxations of the shaken end members, with the choice of their supercell (120 atoms): 33 s on 4 vCPUs (Intel Xeon).", "HSE06 single point with band energies, 4 runs (10 atoms, bands at 3 k-points): from 12 s (4×4×4 k-mesh) to 17 s (12 k-points) on 16 vCPUs, summing to 54 s.", "icet and the learned potential PET-MAD, search for a special quasirandom structure, and its relaxation to start DFT from (120 atoms): 31 s on 4 vCPUs (Intel Xeon).", "r²SCAN+SOC single point with band energies, 2 runs (10 atoms, 12 k-points, bands at 3 k-points): 7 to 16 s each on 4 vCPUs (AMD EPYC).", "HSE06 single point with unfolded bands (120 atoms, 1 k-point, bands at 2 k-points): 10 min on 16 vCPUs (Intel Xeon).", "Together these used 4.1 vCPU-hours.", "Its runs, timed or not, include those on its pure end members."]}}